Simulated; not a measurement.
{"formula": "CaZnO2", "space_group": "Pnma", "property": "elastic stiffness", "method": {"name": "r²SCAN, from the stresses under strains of about 1% with the atoms relaxed, at 0 K", "program": "dft", "known_error": "In our tests of r²SCAN on semiconductors and insulators without moments, the bulk modulus was typically 6% from the measured one (167 crystals), and the shear modulus 4%, mostly too high (57)."}, "notes": ["The constants are the independent ones, in Voigt's notation, with x along a and y in the plane of a and b.", "The first three moduli are a polycrystal's, as Hill's means of Reuss's and Voigt's bounds, and they give the sound speeds and the Debye temperature. The hydrostatic bulk modulus is a single crystal's, in the limit of zero pressure. The minimum conductivity is Cahill's estimate of what vibrations alone would carry in the same solid fully disordered, at high temperature, and isn't the crystal's.", "An elastically stable crystal can still have unstable vibrations.", "The remaining notes are on the crystal's structure and ground state.", "The gap in r²SCAN is typically 20 to 30% too narrow, by our tests."], "structure": {"cell": {"a": 5.58, "b": 3.183, "c": 10.709}, "sites": [["Ca", "4c", 0.1255, 0.25, 0.1417], ["Zn", "4c", 0.3705, 0.25, 0.8887], ["O", "4c", 0.1081, 0.25, 0.7446], ["O", "4c", 0.2471, 0.25, 0.4803]], "relaxed_in": "r²SCAN", "starting_structure": "a calculated one from the Alexandria database"}, "values": {"bulk_modulus_GPa": 109, "shear_modulus_GPa": 63.6, "young_modulus_GPa": 160, "poisson_ratio": 0.26, "elastically_stable": true, "elastic_constants_GPa": {"C11": 182, "C12": 57.5, "C13": 30.0, "C22": 255, "C23": 74.5, "C33": 242, "C44": 59.8, "C55": 38.7, "C66": 62.1}, "density_g_per_cm3": 4.8, "hydrostatic_bulk_modulus_GPa": 107, "bulk_modulus_bounds_GPa": [107, 111], "shear_modulus_bounds_GPa": [60.5, 66.6], "universal_anisotropy_index": 0.54, "bulk_over_shear_modulus": 1.71, "young_moduli_along_x_y_z_GPa": [168, 219, 220], "linear_compressibilities_along_x_y_z_per_TPa": [4.36, 2.08, 2.95], "longitudinal_sound_speed_km_per_s": 6.35, "transverse_sound_speed_km_per_s": 3.64, "mean_sound_speed_km_per_s": 4.04, "debye_temperature_K": 527, "minimum_lattice_thermal_conductivity_W_per_m_K": 1.5}, "ground_state": {"method": "r²SCAN", "program": "dft", "energy_above_hull_meV_per_atom": 34, "magnetic_order": "none"}, "run_times": {"this_property": ["r²SCAN relaxation in a fixed cell for the elastic constants, 7 runs (16 atoms, 96 k-points): from 7 s (2 steps) to 13 s (5 steps) on 16 vCPUs (AMD EPYC), summing to 81 s."]}}